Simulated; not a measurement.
{"material": "amorphous SiO₂/largely crystalline HfO₂ with an oxide layer of Bi", "family": "dipole layers between amorphous silica and largely crystalline hafnia", "design": {"dopant": "Bi", "codopant": null, "share": 50}, "added_cations_1e14_per_cm2": {"Bi": 7.26}, "method": "Learned potentials made this structure. NEP89 quenched the two films, and PET-MAD relaxed them, and then, with every mass set to 25 u, melted the middle of the stack at 5000 K, held it at 3200 K for 4.5 ps, cooled it to 1400 K in 9 ps and then to 100 K, and relaxed it. r²SCAN at 500 eV (PAW, Γ point, dipole correction) then relaxed it for up to 12 steps, towards 0.12 eV/Å. Atoms tagged 0 stayed where the potentials put them, and those tagged 2 moved as one body. The undoped stacks' and crystalline oxides' values were calculated beforehand in the DFT code, with the same PAW files. A threshold shift is the vacuum step of a blank, which is the same stack with a layer of HfO₂, less this stack's.", "check_against_measurements": "This method missed its check: for six elements, differences between mean shifts were 0.32 V off, where 0.25 was allowed and predicting no change gives 0.44. That supports a large change's direction, and not its size. The other quantities are unchecked. No measured shift was compared for Bi.", "limits": "There is no silicon channel, gate metal or fixed charge, and the layer was put at the interface by hand. The potentials have no explicit long-range electrostatics. PET-MAD's energies favour large dipoles more than r²SCAN's do, so it probably exaggerates differences between layers. The slab's free faces can set its gap. The melt's height is fixed by an assumed volume for each oxide, which the added thickness mostly repeats.", "note": "This is one small glass. Its step scatters from glass to glass by 0.6 to 1.2 V, depending on the layer, so only the mean of many is a prediction. A state's shares are as the DFT code divides it among the atoms, and another division would give other shares.", "zero_of_the_shifts": "The blank only adds HfO₂ to HfO₂, which should shift nothing, yet its vacuum step lies 0.26 ± 0.05 V from that of the stack with no layer, for an unknown cause. So the zero of these shifts is unsure by about that much, and those from the blank were mostly more negative than the measured ones.", "threshold_shift_of_all_cells_V": {"mean": -0.673, "standard_error": 0.064, "cells": 128, "mean_from_the_stack_with_no_layer": -0.408}, "r2SCAN": {"vacuum_step_hafnia_less_silica_eV": -0.281, "slab_gap_eV": 3.186, "highest_filled_state_shares": {"O": 0.93, "Si": 0.0, "Hf": 0.03, "Bi": 0.03}, "lowest_empty_state_shares": {"O": 0.4, "Si": 0.01, "Hf": 0.04, "Bi": 0.56}, "threshold_shift_V": -0.688, "largest_force_left_eV_per_angstrom": 0.494, "dopants": {"Bi": {"effective_coordination_number": 3.38, "oxygen_bond_angstrom": 2.15, "share_of_its_oxygens_on_Si": 0.35, "share_of_its_oxygens_on_Hf": 0.57}}, "Si_O_Si_bridges": 44, "oxygens_on_one_Si": 8, "O_O_bonds": 0}, "structure_from_the_learned_potentials": {"cell_angstrom": [10.5, 10.5, 30.0], "elements": "O O O Si O O Si O O Si Si Si O O Si Si O Si O Si O Si Si Si O O Si O Si O O O Si Si O O Si O O Si O O Si O O O O O O O O O O Si O Si Si O O Si O O O O O O O O Si O O O O Hf Hf O O O O O O O O Hf Hf O O Hf O O O Hf O O O O Hf Hf O O O O Hf O Hf O O O Hf O Hf Hf O O O O O Hf Hf Hf O O O Hf Hf O O Hf O Hf O O O Hf O Hf O O O O Hf O Hf O Bi O O Bi O O O O Bi O O O Bi Bi O Bi Bi O O Bi", "tags": "01101111001111000100001000001101110101111011110100001100111001111000101021211221222121121211111111222211122221221211122112212211122222112112221111111111111111111111", "positions_angstrom": [[9.99, 1.163, 5.48], [7.106, 1.277, 11.18], [3.626, 7.338, 13.634], [6.334, 0.602, 7.27], [10.134, 8.397, 9.443], [8.698, 6.147, 12.827], [9.278, 6.154, 14.39], [0.61, 9.662, 11.268], [8.33, 4.993, 7.972], [7.31, 4.896, 9.236], [0.254, 1.724, 9.35], [4.51, 8.589, 10.059], [8.208, 9.449, 10.857], [0.119, 2.922, 10.413], [10.016, 8.405, 7.86], [2.273, 7.023, 7.09], [2.165, 5.665, 6.192], [7.345, 5.659, 12.114], [5.89, 4.426, 8.556], [10.462, 2.546, 6.269], [2.137, 4.033, 8.261], [7.879, 7.685, 6.046], [3.919, 3.895, 11.412], [8.198, 4.75, 6.355], [9.816, 9.944, 7.359], [5.176, 10.099, 6.718], [4.969, 8.501, 6.94], [7.59, 0.715, 6.251], [6.756, 2.864, 11.158], [7.328, 5.947, 10.468], [8.616, 7.689, 7.484], [5.138, 2.863, 11.225], [1.039, 3.805, 11.405], [9.741, 9.665, 10.375], [2.608, 6.528, 8.615], [7.632, 3.433, 9.928], [9.007, 10.452, 6.034], [2.515, 3.13, 11.635], [3.839, 4.745, 10.049], [6.978, 10.393, 10.295], [2.652, 0.347, 12.184], [3.49, 7.952, 6.495], [4.546, 6.598, 12.537], [9.402, 4.641, 14.922], [9.619, 0.638, 9.724], [2.483, 1.291, 14.72], [8.546, 9.016, 5.283], [0.317, 4.091, 12.788], [6.987, 0.029, 8.634], [0.841, 7.789, 7.139], [8.214, 6.169, 5.512], [1.482, 3.083, 5.908], [4.374, 7.314, 11.06], [1.691, 0.512, 13.552], [6.249, 7.796, 6.202], [5.566, 3.624, 7.157], [2.447, 5.15, 9.387], [6.15, 6.508, 12.798], [1.679, 0.964, 9.626], [2.477, 4.132, 6.676], [10.492, 2.224, 7.851], [7.158, 4.007, 12.316], [5.598, 9.637, 10.666], [3.042, 9.306, 10.057], [4.106, 5.013, 12.564], [5.664, 2.043, 7.47], [4.088, 3.887, 6.529], [4.992, 8.235, 8.528], [2.05, 10.371, 10.775], [6.736, 4.058, 6.108], [1.321, 5.198, 10.557], [9.41, 3.754, 5.925], [3.618, 0.434, 22.704], [9.212, 0.408, 20.665], [2.206, 5.691, 23.188], [5.0, 2.227, 20.875], [5.038, 9.185, 20.842], [8.826, 2.192, 24.668], [8.828, 9.188, 24.669], [2.503, 5.806, 21.03], [1.09, 0.441, 22.903], [6.342, 3.942, 22.904], [0.768, 9.192, 24.715], [6.583, 5.816, 19.357], [10.122, 0.44, 24.295], [7.438, 4.018, 19.318], [1.695, 9.488, 17.22], [2.206, 9.191, 23.189], [2.124, 3.966, 19.31], [8.827, 5.692, 24.671], [2.49, 2.175, 21.075], [9.056, 3.8, 20.549], [7.729, 2.161, 21.063], [0.014, 0.374, 19.009], [7.773, 5.833, 21.079], [6.926, 2.384, 17.319], [3.892, 7.449, 20.601], [6.427, 2.154, 19.369], [8.87, 7.435, 22.711], [3.576, 9.189, 24.662], [8.87, 0.436, 22.712], [0.768, 2.192, 24.716], [1.292, 9.262, 19.217], [6.95, 9.089, 17.261], [1.274, 5.828, 19.102], [6.342, 0.443, 22.903], [3.617, 3.938, 22.705], [1.089, 3.941, 22.9], [4.87, 7.441, 24.29], [0.499, 5.249, 17.413], [7.458, 9.192, 23.196], [2.204, 2.192, 23.188], [7.762, 9.112, 20.965], [6.016, 2.191, 24.717], [4.995, 5.595, 20.576], [9.788, 2.955, 18.676], [10.231, 5.502, 20.419], [4.869, 0.44, 24.289], [10.122, 3.94, 24.294], [1.197, 2.125, 19.368], [5.288, 0.423, 19.019], [1.091, 7.44, 22.902], [6.343, 7.442, 22.905], [3.726, 3.904, 20.566], [4.87, 3.941, 24.289], [6.016, 5.691, 24.717], [7.984, 7.334, 18.956], [6.507, 9.308, 19.281], [2.504, 9.1, 20.948], [7.456, 2.192, 23.195], [3.575, 2.189, 24.659], [3.577, 5.692, 24.66], [0.77, 5.69, 24.715], [10.122, 7.44, 24.294], [7.828, 0.494, 19.171], [9.244, 7.43, 20.605], [3.619, 7.437, 22.704], [4.828, 3.47, 18.745], [10.305, 9.193, 20.874], [8.867, 3.939, 22.712], [7.457, 5.692, 23.197], [6.016, 9.193, 24.716], [3.951, 0.446, 20.638], [0.128, 7.588, 19.006], [8.759, 8.159, 16.952], [10.123, 2.362, 15.618], [2.573, 0.527, 19.177], [1.522, 7.729, 13.039], [8.22, 6.985, 15.325], [0.242, 6.871, 14.447], [5.312, 7.56, 18.981], [1.434, 9.482, 14.094], [5.12, 3.855, 16.714], [10.312, 2.175, 20.962], [6.004, 5.671, 17.32], [3.391, 5.259, 16.826], [1.126, 3.98, 15.922], [4.247, 7.138, 17.03], [0.348, 1.267, 13.083], [2.926, 0.586, 16.7], [9.41, 2.731, 13.655], [2.742, 7.358, 18.842], [1.732, 2.252, 17.311], [8.93, 1.564, 17.269]]}, "structure_after_r2SCAN": {"cell_angstrom": [10.5, 10.5, 30.0], "elements": "O O O Si O O Si O O Si Si Si O O Si Si O Si O Si O Si Si Si O O Si O Si O O O Si Si O O Si O O Si O O Si O O O O O O O O O O Si O Si Si O O Si O O O O O O O O Si O O O O Hf Hf O O O O O O O O Hf Hf O O Hf O O O Hf O O O O Hf Hf O O O O Hf O Hf O O O Hf O Hf Hf O O O O O Hf Hf Hf O O O Hf Hf O O Hf O Hf O O O Hf O Hf O O O O Hf O Hf O Bi O O Bi O O O O Bi O O O Bi Bi O Bi Bi O O Bi", "tags": "01101111001111000100001000001101110101111011110100001100111001111000101021211221222121121211111111222211122221221211122112212211122222112112221111111111111111111111", "positions_angstrom": [[9.99, 1.163, 5.48], [7.164, 1.277, 11.174], [3.738, 7.336, 13.586], [6.334, 0.602, 7.27], [10.171, 8.415, 9.441], [8.847, 6.293, 12.672], [9.391, 6.237, 14.25], [0.614, 9.713, 11.306], [8.33, 4.993, 7.972], [7.31, 4.896, 9.236], [0.298, 1.714, 9.35], [4.54, 8.585, 10.062], [8.225, 9.449, 10.838], [0.197, 2.888, 10.443], [10.016, 8.405, 7.86], [2.273, 7.023, 7.09], [2.165, 5.665, 6.192], [7.479, 5.658, 12.099], [5.89, 4.426, 8.556], [10.462, 2.546, 6.269], [2.137, 4.033, 8.261], [7.879, 7.685, 6.046], [3.989, 3.891, 11.398], [8.198, 4.75, 6.355], [9.816, 9.944, 7.359], [5.176, 10.099, 6.718], [4.969, 8.501, 6.94], [7.59, 0.715, 6.251], [6.874, 2.876, 11.191], [7.342, 5.943, 10.458], [8.616, 7.689, 7.484], [5.252, 2.911, 11.265], [1.104, 3.789, 11.43], [9.764, 9.672, 10.385], [2.608, 6.528, 8.615], [7.666, 3.434, 9.902], [9.007, 10.452, 6.034], [2.591, 3.116, 11.64], [3.87, 4.721, 10.024], [6.995, 10.402, 10.295], [2.791, 0.212, 12.171], [3.49, 7.952, 6.495], [4.669, 6.584, 12.518], [8.963, 4.792, 14.84], [9.654, 0.634, 9.711], [3.211, 0.941, 14.695], [8.546, 9.016, 5.283], [0.398, 4.123, 12.805], [6.987, 0.029, 8.634], [0.841, 7.789, 7.139], [8.214, 6.169, 5.512], [1.482, 3.083, 5.908], [4.5, 7.289, 11.038], [2.093, 0.357, 13.695], [6.249, 7.796, 6.202], [5.566, 3.624, 7.157], [2.471, 5.143, 9.386], [6.264, 6.46, 12.822], [1.72, 0.935, 9.632], [2.477, 4.132, 6.676], [10.492, 2.224, 7.851], [7.357, 4.004, 12.326], [5.602, 9.663, 10.661], [3.045, 9.243, 10.049], [4.174, 5.02, 12.533], [5.664, 2.043, 7.47], [4.088, 3.887, 6.529], [4.992, 8.235, 8.528], [2.08, 10.332, 10.783], [6.736, 4.058, 6.108], [1.371, 5.182, 10.577], [9.41, 3.754, 5.925], [5.397, 0.527, 22.674], [10.953, 0.51, 20.638], [3.984, 5.784, 23.158], [6.751, 2.343, 20.822], [6.772, 9.305, 20.832], [10.605, 2.285, 24.638], [10.607, 9.281, 24.639], [4.231, 5.898, 20.968], [2.869, 0.534, 22.873], [8.12, 4.035, 22.874], [2.548, 9.285, 24.685], [8.311, 5.887, 19.401], [11.901, 0.533, 24.265], [9.233, 4.122, 19.294], [3.232, 9.505, 17.155], [3.986, 9.284, 23.159], [3.934, 4.035, 19.206], [10.606, 5.785, 24.64], [4.258, 2.254, 21.021], [10.819, 3.898, 20.541], [9.493, 2.239, 21.02], [1.767, 0.494, 19.01], [9.547, 5.922, 21.06], [8.753, 2.437, 17.288], [5.62, 7.553, 20.578], [8.192, 2.268, 19.332], [10.649, 7.528, 22.681], [5.355, 9.281, 24.632], [10.649, 0.529, 22.682], [2.547, 2.285, 24.686], [2.979, 9.338, 19.199], [8.466, 9.25, 17.269], [3.031, 5.916, 19.074], [8.121, 0.536, 22.873], [5.396, 4.031, 22.675], [2.868, 4.034, 22.87], [6.649, 7.534, 24.26], [2.345, 5.354, 17.316], [9.237, 9.285, 23.166], [3.984, 2.285, 23.158], [9.521, 9.241, 20.959], [7.795, 2.284, 24.687], [6.738, 5.703, 20.635], [11.572, 3.087, 18.684], [11.988, 5.578, 20.376], [6.648, 0.533, 24.259], [11.901, 4.033, 24.264], [2.952, 2.22, 19.36], [7.041, 0.549, 19.015], [2.87, 7.533, 22.872], [8.122, 7.535, 22.875], [5.512, 4.002, 20.513], [6.649, 4.033, 24.259], [7.796, 5.783, 24.687], [9.649, 7.472, 18.966], [8.235, 9.419, 19.321], [4.242, 9.206, 20.893], [9.236, 2.285, 23.165], [5.354, 2.282, 24.629], [5.356, 5.785, 24.63], [2.549, 5.783, 24.685], [11.901, 7.533, 24.264], [9.605, 0.59, 19.101], [10.984, 7.517, 20.553], [5.398, 7.529, 22.674], [6.695, 3.705, 18.702], [12.047, 9.284, 20.824], [10.646, 4.032, 22.682], [9.236, 5.784, 23.167], [7.795, 9.286, 24.686], [5.674, 0.559, 20.575], [1.872, 7.645, 18.987], [9.964, 8.05, 16.686], [11.287, 3.283, 15.739], [4.316, 0.617, 19.049], [1.678, 7.659, 12.978], [8.694, 7.402, 15.156], [0.511, 6.585, 14.354], [7.039, 7.653, 19.016], [1.643, 9.34, 14.158], [7.086, 4.068, 16.598], [12.092, 2.269, 20.95], [7.858, 5.883, 17.341], [5.311, 5.387, 16.588], [2.832, 4.009, 15.9], [6.062, 7.274, 17.011], [0.81, 1.302, 13.557], [4.312, 0.567, 16.47], [9.909, 2.863, 14.14], [4.494, 7.424, 18.789], [3.205, 2.285, 17.179], [10.765, 1.716, 17.265]]}, "run_times": ["melt and quench of 2 cells with the learned potential PET-MAD, 64 runs (164 atoms): 2,056 to 6,137 s each on 4 vCPUs (AMD EPYC, Intel Xeon).", "r²SCAN relaxation, 128 runs (164 atoms): 102 to 1,683 s each on 16 vCPUs (AMD EPYC, Intel Xeon).", "HSE06 single point, 4 runs (164 atoms): 392 to 1,036 s each on 16 vCPUs (AMD EPYC, Intel Xeon)."]}